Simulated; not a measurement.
{"formula": "Ba2YWO6", "space_group": "P4_2/m", "property": "electronic permittivity and Born charges", "method": {"name": "HSE06 perturbation theory, with the ions held, on the structure from r²SCAN+U (U = 3 eV on W), in its magnetic order and averaged over that order's domains", "program": "dft", "known_error": "In our tests of HSE06 on 15 magnetic insulators, beside four in which it gave no value or didn't finish, the electronic permittivity was typically 6% from the measured one, and no crystal's mean error was much over 10%, except in two compounds of Eu, whose values were 20 and 51% too high, but no tested crystal had a moment on a 4d or 5d metal."}, "notes": ["The indices and the reflectance, at normal incidence, hold well below the gap and above the vibrations, and the polarisability is by Clausius and Mossotti's relation. A single permittivity is a mean over directions, and the single index and the reflectance follow from the mean electronic permittivity. The principal indices are listed lowest first, and the birefringence is their spread.", "Tensors have x along a and y in the plane of a and b, and a Born tensor is that of the atom at its site's listed position, with a row for each direction of the field. An element's sites are numbered in the structure's order.", "The structure's stability wasn't tested in HSE06.", "The values leave out spin–orbit coupling.", "The remaining notes are on the crystal's structure and ground state.", "The crystal's structure is within 0.1 Å of space group I4/m.", "The gap in r²SCAN+U may be too narrow, but a U on Mo or W can also open a gap in a crystal that is really a metal.", "The magnetic orders were compared without spin–orbit coupling, which is strong on W, and can change which is lowest.", "r²SCAN+U can choose the wrong magnetic order, or give one to a crystal that really has none.", "A U can give moments to a compound with one d electron that really has none, as it does the metal SrVO₃, and VO₂, whose ions really pair.", "With a U, an order of the d orbitals can distort a crystal far more than it really does."], "caution": "Some of these results are doubtful; see the notes after them.", "values": {"electronic_permittivity": 4.92, "refractive_index": 2.22, "principal_refractive_indices": [2.176, 2.176, 2.301], "birefringence": 0.125, "reflectance_below_the_gap": 0.143, "electronic_polarisability_Å3_per_formula_unit": 20.2, "electronic_permittivity_tensor": [[4.74, 0, 0], [0, 4.74, 0], [0, 0, 5.3]], "born_charges_e": [{"site": "Ba1", "mean": 2.74, "tensor": [[2.74, -0.01, 0], [0.01, 2.74, 0], [0, 0, 2.73]]}, {"site": "Ba2", "mean": 2.76, "tensor": [[2.77, 0.05, 0], [-0.05, 2.77, 0], [0, 0, 2.73]]}, {"site": "Y", "mean": 4.75, "tensor": [[4.63, -0.42, 0], [-0.16, 4.76, 0], [0, 0, 4.84]]}, {"site": "W", "mean": 6.08, "tensor": [[6.47, -0.9, 0], [-0.88, 6.17, 0], [0, 0, 5.59]]}, {"site": "O1", "mean": -2.69, "tensor": [[-1.89, 0.14, 0], [0.11, -1.86, 0], [0, 0, -4.32]]}, {"site": "O2", "mean": -2.67, "tensor": [[-3.2, 1.23, 0], [1.16, -3.09, 0], [0, 0, -1.72]]}, {"site": "O3", "mean": -2.8, "tensor": [[-3.08, -1.42, 0], [-1.42, -3.42, 0], [0, 0, -1.91]]}]}, "structure": {"cell": {"a": 5.934, "c": 8.49}, "sites": [["Ba", "2e", 0, 0, 0.25], ["Ba", "2f", 0.5, 0.5, 0.25], ["Y", "2c", 0, 0.5, 0], ["W", "2d", 0, 0.5, 0.5], ["O", "4i", 0, 0.5, 0.2625], ["O", "4j", 0.2436, 0.2203, 0], ["O", "4j", 0.2885, 0.7533, 0]], "relaxed_in": "r²SCAN+U (U = 3 eV on W)", "starting_structure": "a calculated one from the Materials Project"}, "ground_state": {"method": "r²SCAN+U", "program": "dft", "energy_above_hull_meV_per_atom": 0, "magnetic_order": "ferromagnetic", "kind_of_order_is_decided_in_this_method": false}, "notes_on_the_results": {"notes": ["Those differ slightly, which adds to the error of any difference between the runs, and can by itself fail a check.", "The field's k-mesh was a little too coarse. So HSE06's response is corrected by half of the change that PBEsol+U shows from that mesh to a converged one, since HSE06's electronic permittivity changed by about that share in our tests. Uncorrected, the mean electronic permittivity is 4.91.", "Where the gap without exact exchange is narrow or closed, as it is here, HSE06's electronic permittivity can be far off.", "The remaining notes are on the crystal's structure and ground state.", "The crystal's relaxation began in space group Pn-3 with 40 atoms in the primitive cell, and didn't keep that symmetry.", "The lowest calculated mixture of competing phases rests on the fitted energy of W, with which that metal's compounds are usually off by 0.1 eV for each of its atoms, and seldom by over 0.3. Alloys and other metal-rich compounds of W are left out in r²SCAN+U, and one of them might lower the mixture.", "The magnetic order is undecided, since the lowest states are too close to rank with confidence.", "The gap depends on the order: in r²SCAN+U and on the same k-points, another state, with opposed spins and no net moment, has a gap that is 0.21 eV wider."]}, "run_times": {"this_property": ["HSE06 single point (20 atoms, 36 k-points, spin-polarised): 47 min on 16 vCPUs (Intel Xeon).", "HSE06 DFPT permittivity and Born charges with their ground state (20 atoms, 36 k-points, spin-polarised): 92 min on 32 vCPUs (Intel Xeon).", "PBEsol+U single point, 2 runs (40 atoms, 3×3×3 k-mesh, spin-polarised): 47 to 67 s each on 4 vCPUs (Intel Xeon 6975P-C).", "PBEsol+U single point, 2 runs (spin-polarised): 25 s (20 atoms, 150 k-points) and 35 s (40 atoms, 90 k-points) on 16 vCPUs (Intel Xeon).", "PBEsol+U search for the lowest filling of the orbitals (40 atoms, 4 k-points, spin-polarised, light settings): 11 min on 4 vCPUs (Intel Xeon 6975P-C).", "PBEsol+U single point with band energies, 2 runs (20 atoms, 150 k-points, spin-polarised): 18 s (bands at 99 k-points) and 27 s (bands at 10 k-points) on 16 vCPUs.", "PBEsol+U DFPT permittivity and Born charges with their ground state (20 atoms, 36 k-points, spin-polarised): 5.1 min on 16 vCPUs (Intel Xeon).", "PBEsol+U DFPT permittivity and Born charges with their ground state (20 atoms, 72 k-points, further k-points of its own for the field's response, spin-polarised): 3.3 min on 16 vCPUs (Intel Xeon).", "Together these used 65 vCPU-hours."]}}